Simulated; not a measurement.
{"molecule": "MoSCl", "what": "The cross section and rate for the ionisation of chlorosulfidomolybdenum by electrons, with its polarisability, in the gas", "formula": "ClMoS", "about": "Each species is calculated as one molecule in vacuum, in its lowest form found. Molecules are chosen to fill series, and some have never been made.", "series": ["The ions of MoClX (X doubly bound), in the gas", "The ions of MoSClₙ, in the gas"], "method": {"structure": "The lowest form found of the neutral, a quartet, from starts that the learned potential OrbMol-v2 proposed. It was relaxed in ωB97X-D3(BJ), in PySCF.", "cross_section": "The binary-encounter-Bethe (BEB) model of Kim and Rudd (Phys. Rev. A 50, 3954), a formula with no fitted constant, on the binding and kinetic energies of Hartree–Fock orbitals from PySCF 2.15.1. Those are in def2-TZVP. The level with the largest share (90%) of the orbital that ωB97X-D3(BJ)'s ion lacks is moved to ωB97M-V's vertical ionisation energy, as is any that lies above that, and the others keep Hartree–Fock's energies, which are often too deep. The rates depend strongly on those levels, so they're rougher than the peak. It's the total over all the ions that a collision gives, but leaves out excitation followed by autoionisation. Orbitals of like energies are listed together. Atoms beyond Ne have that basis uncontracted, and SBKJC core potentials, after Huo and Kim (Chem. Phys. Lett. 319, 576). Ionisation from those cores is left out.", "on_G₀W₀'s_levels": "The same sum, on ωB97X-D3(BJ)'s orbitals in that basis, with their binding energies from PySCF's G₀W₀ (density-fitted, by analytic continuation), and with no level moved. Each estimates a band of the photoelectron spectrum, without spin–orbit coupling, though beyond about 20 eV a real band often breaks up into satellites. Levels that DFT puts deeper than 40 eV only keep DFT's energies, and are marked so. A level's make-up is Löwdin's, in the free atoms' orbitals. Each spin has levels of its own, which only roughly stand for the ion's multiplets.", "dipole_and_polarisability": "ωB97M-V without its VV10 term, in PySCF, with all electrons in x2c-TZVPPall and diffuse functions. The polarisability is the electronic part alone, from the dipole in small static fields."}, "checks_against_measurements": ["On 1 measured peak cross section of a transition metal's compound, BEB on Hartree–Fock's levels is off by 0.30 Å² (2.0%), but that is too few to judge. BEB on G₀W₀'s levels is off by 9.7%.", "The rates, and the cross sections away from the peak, aren't checked.", "On 23 measured first photoelectron bands of transition metals' compounds (mostly closed shells), G₀W₀ is off by a mean of 0.25 eV (2.6%) and at most 0.7 eV, which passes the limit of 5% that was set beforehand. Their deeper levels aren't checked.", "On 16 measured polarisabilities (of hydrides, halides, three metallocenes and OsO4), ωB97M-V is off by a mean of 0.31 Å³ (3.6%), which passes the limit of 6% that was set beforehand, as do its trends. It had no case like this one, so this counts as unchecked."], "doubts": ["Some of these results are doubtful; see the notes after them."], "vertical_ionisation_energy_eV": {"ωB97M-V": 8.57, "PBE0-D3(BJ)": 8.6, "r²SCAN-D4": 8.6, "B2GP-PLYP-D3(BJ)": 8.63, "CCSD(T)": 8.6}, "Hartree–Fock_orbitals_[binding_eV,kinetic_eV,electrons]": [[9.4, 25.8, 1, "moved to the ionisation energy"], [10.6, 27.6, 1], [10.7, 36.0, 1], [11.5, 21.8, 1], [11.7, 28.1, 1], [12.0, 22.9, 1], [12.3, 21.6, 1], [12.3, 48.2, 1], [12.5, 43.3, 1], [12.7, 20.2, 1], [12.7, 24.0, 1], [13.5, 32.4, 2], [13.9, 25.0, 1], [14.7, 31.3, 1], [23.4, 16.3, 1], [26.0, 15.2, 1], [28.7, 15.5, 2], [47.9, 51.3, 2], [49.5, 49.0, 1], [54.7, 49.4, 3], [80.5, 33.1, 1], [85.3, 32.5, 1]], "BEB_cross_section_Å²": {"10 eV": 0.158, "12 eV": 0.566, "15 eV": 2.29, "20 eV": 5.16, "30 eV": 8.55, "50 eV": 10.9, "70 eV": 11.3, "100 eV": 10.8, "200 eV": 8.34, "500 eV": 4.81, "1000 eV": 2.9}, "its_peak": {"eV": 67, "Å²": 11.3}, "BEB_rate_coefficient_for_Maxwellian_electrons_m³_per_s": {"kT = 2 eV": {"value": 3.9e-16, "with_the_methods'_highest_and_lowest_ionisation_energies": [3.8e-16, 3.9e-16]}, "kT = 3 eV": {"value": 3e-15, "with_the_methods'_highest_and_lowest_ionisation_energies": [3e-15, 3e-15]}, "kT = 5 eV": {"value": 1.8e-14, "with_the_methods'_highest_and_lowest_ionisation_energies": [1.8e-14, 1.8e-14]}, "kT = 10 eV": {"value": 8.8e-14, "with_the_methods'_highest_and_lowest_ionisation_energies": [8.8e-14, 8.8e-14]}}, "on_G₀W₀'s_levels": {"G₀W₀_levels_[binding_eV,kinetic_eV,electrons,make-up]": [[8.7, 28.3, 1, "32% S 3p, 31% Mo 4d"], [9.7, 43.2, 2, "65% Mo 4d"], [10.5, 22.3, 1, "73% S 3p"], [10.8, 21.7, 1, "72% S 3p"], [10.8, 29.3, 1, "41% S 3p, 29% Cl 3p"], [11.0, 34.0, 1, "54% Mo 4d, 39% S 3p"], [11.1, 25.9, 1, "59% S 3p, 26% Cl 3p"], [11.3, 32.6, 1, "39% S 3p, 33% Mo 4d"], [12.1, 24.2, 2, "75% Cl 3p"], [12.4, 27.3, 2, "64% Cl 3p, 28% Mo 4d"], [13.2, 26.4, 1, "70% Cl 3p"], [13.5, 29.8, 1, "56% Cl 3p, 26% Mo 4d"], [20.8, 15.3, 2, "84% S 3s"], [24.5, 15.7, 2, "90% Cl 3s"], [45.0, 50.9, 2, "100% Mo 4p", "DFT's"], [46.2, 49.2, 1, "97% Mo 4p", "DFT's"], [47.7, 50.0, 3, "99% Mo 4p", "DFT's"], [72.8, 33.2, 1, "98% Mo 4s", "DFT's"], [74.7, 33.1, 1, "98% Mo 4s", "DFT's"]], "BEB_cross_section_Å²": {"10 eV": 0.161, "12 eV": 0.985, "15 eV": 3.23, "20 eV": 6.4, "30 eV": 10.2, "50 eV": 12.7, "70 eV": 12.9, "100 eV": 12.2, "200 eV": 9.36, "500 eV": 5.35, "1000 eV": 3.21}, "its_peak": {"eV": 64, "Å²": 12.9}, "BEB_rate_coefficient_for_Maxwellian_electrons_m³_per_s": {"kT = 2 eV": 5.4e-16, "kT = 3 eV": 4e-15, "kT = 5 eV": 2.3e-14, "kT = 10 eV": 1.1e-13}, "agreement": "Its first level, at 8.72 eV, is 2% above ωB97M-V's vertical ionisation energy. Its peak is 15% above that on Hartree–Fock's levels, and its rate at kT = 3 eV is 35% above theirs."}, "in_ωB97M-V": {"dipole_moment_D": 1.76, "mean_polarisability_Å³": 12.1}, "atoms_in_ωB97X-D3(BJ)_Å": "Mo 0.000 0.000 0.000; S 1.977 0.437 0.483; Cl -1.782 1.005 -1.000", "notes_on_the_results": {"doubts": ["In the reference determinant of CCSD(T), MoSCl⁺ at the neutral's structure is a mixture of spins (⟨S²⟩ is 2.27, against 2.00 for a pure triplet), which makes CCSD(T) and B2GP-PLYP-D3(BJ) less sure."]}, "run_times": ["ωB97X-D3(BJ) relaxations of a neutral species, with its vibrations, and its single points in four functionals and with spin–orbit coupling, and its ions at that structure, its Hartree–Fock orbitals and its dipole in small fields, in PySCF (3 atoms): 596 s on 4 vCPUs (AMD EPYC).", "ωB97X-D3(BJ) single points of a neutral and its cation, with the neutral's Hartree–Fock orbitals and G0W0 levels, in PySCF (3 atoms): 99 s on 4 vCPUs (Intel Xeon)."]}